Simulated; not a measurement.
{"formula": "MgGaRhO4", "space_group": "Imma", "property": "phonon spectrum", "method": {"name": "harmonic phonons by finite displacements in r²SCAN", "program": "The DFT code for the forces and phonopy 4.13 for the interpolation, with our own scripts for the force constants and sums", "known_error": "In our tests of r²SCAN on insulators without moments, the highest optical frequency at Γ, without any longitudinal shift, was typically 1.3% from the measured one (91 crystals) and the entropy at 298 K 1.2% (62), with nine in ten within about 6 and 4%, but one soft polar mode was 30% too low."}, "notes": ["The force constants are from frozen waves at 5 distinct wavevectors, on a superlattice that is at least 11 Å across.", "The LO–TO splitting is from Born charges and ε∞ found by perturbation theory with r²SCAN.", "The optical frequencies at Γ are without the shift of the longitudinal modes.", "The sums over the modes are given whether or not the crystal survives to each temperature, and leave out anharmonicity and thermal expansion.", "An instability between the calculated wavevectors could be missed, as could a weak one to a uniform strain.", "The Debye temperature is that of a Debye spectrum with the same mean frequency, and can lie far from the usual one, which rests on the sound waves.", "The dispersion's lines are in the reciprocal axes of the conventional cell, and run from Γ up to the wave that doubles the primitive cell. A point with * is interpolated, which is least sure for the lowest branches, and can make a real mode imaginary. At ζ = 0 the longitudinal modes have their shift for that direction.", "Wavevectors q are in the reciprocal axes of the conventional cell."], "caution": "The crystal's structure or ground state is in some doubt; see the notes after the results.", "values": {"has_imaginary_modes": false, "highest_frequency_cm-1": 739, "optical_frequencies_at_gamma_cm-1": [172, 195, 197, 204, 204, 206, 207, 214, 216, 303, 306, 317, 342, 355, 369, 390, 392, 442, 447, 451, 455, 473, 483, 483, 489, 500, 500, 513, 526, 543, 546, 580, 592, 612, 627, 641, 657, 691, 704], "highest_longitudinal_frequency_at_gamma_cm-1": 739, "frequencies_at_zone_boundary_cm-1": {"q = (1/2, 0, 1/2)": [105, 107, 139, 148, 171, 182, 195, 204, 217, 224, 236, 299, 311, 320, 333, 337, 355, 372, 383, 411, 415, 422, 429, 450, 464, 468, 489, 509, 509, 517, 526, 537, 540, 544, 578, 610, 626, 635, 653, 655, 705, 715], "q = (0, 1/2, 1/2)": [123, 124, 124, 127, 180, 185, 197, 204, 216, 234, 241, 247, 282, 290, 318, 336, 344, 369, 397, 401, 413, 442, 449, 464, 471, 472, 477, 488, 494, 508, 515, 517, 569, 587, 591, 592, 611, 626, 668, 682, 700, 715], "q = (0, 0, 1)": [129, 138, 151, 165, 179, 186, 194, 196, 227, 228, 234, 265, 282, 285, 320, 324, 349, 377, 418, 421, 431, 431, 449, 453, 466, 474, 477, 481, 499, 501, 536, 546, 553, 564, 568, 589, 614, 624, 657, 664, 699, 716], "q = (1/2, 1/2, 0)": [135, 135, 161, 161, 184, 184, 199, 199, 229, 229, 257, 257, 305, 305, 329, 329, 345, 345, 398, 398, 435, 435, 443, 443, 481, 481, 491, 491, 501, 501, 534, 534, 540, 540, 599, 599, 618, 618, 682, 682, 688, 688]}, "dispersion_cm-1": {"(ζ, 0, 0)": {"ζ = 0": [0, 0, 0, 172, 195, 197, 204, 204, 207, 207, 216, 225, 303, 306, 317, 349, 355, 369, 390, 392, 442, 447, 451, 473, 483, 483, 489, 500, 500, 513, 517, 526, 543, 545, 592, 612, 627, 641, 657, 691, 691, 704], "ζ = 1/2*": [99, 107, 151, 164, 180, 181, 193, 202, 219, 223, 226, 291, 308, 318, 341, 342, 352, 364, 390, 408, 418, 423, 442, 446, 460, 472, 496, 505, 514, 514, 527, 530, 537, 547, 578, 602, 617, 635, 657, 675, 692, 710], "ζ = 1": [129, 138, 151, 165, 179, 186, 194, 196, 227, 228, 234, 265, 282, 285, 320, 324, 349, 377, 418, 421, 431, 431, 449, 453, 466, 474, 477, 481, 499, 501, 536, 546, 553, 564, 568, 589, 614, 624, 657, 664, 699, 716]}, "(0, ζ, 0)": {"ζ = 0": [0, 0, 0, 175, 195, 197, 204, 206, 207, 210, 214, 216, 303, 306, 317, 342, 355, 369, 390, 398, 442, 447, 451, 455, 473, 483, 483, 489, 500, 500, 513, 526, 545, 580, 592, 594, 612, 627, 657, 691, 704, 715], "ζ = 1/2*": [110, 111, 152, 173, 183, 187, 190, 200, 201, 212, 222, 268, 269, 315, 319, 342, 346, 355, 390, 405, 416, 429, 448, 464, 472, 483, 490, 494, 495, 501, 502, 530, 562, 578, 588, 589, 618, 625, 673, 688, 690, 710], "ζ = 1": [129, 138, 151, 165, 179, 186, 194, 196, 227, 228, 234, 265, 282, 285, 320, 324, 349, 377, 418, 421, 431, 431, 449, 453, 466, 474, 477, 481, 499, 501, 536, 546, 553, 564, 568, 589, 614, 624, 657, 664, 699, 716]}, "(0, 0, ζ)": {"ζ = 0": [0, 0, 0, 172, 195, 197, 204, 204, 206, 207, 214, 226, 306, 309, 317, 342, 355, 370, 390, 392, 442, 447, 455, 456, 473, 483, 488, 489, 500, 500, 526, 543, 545, 566, 580, 592, 627, 641, 654, 657, 704, 739], "ζ = 1/2*": [77, 82, 134, 170, 174, 178, 186, 200, 214, 219, 230, 237, 293, 318, 320, 335, 352, 388, 389, 407, 436, 437, 453, 456, 472, 474, 474, 489, 494, 502, 536, 538, 550, 561, 574, 593, 636, 640, 645, 654, 706, 731], "ζ = 1": [129, 138, 151, 165, 179, 186, 194, 196, 227, 228, 234, 265, 282, 285, 320, 324, 349, 377, 418, 421, 431, 431, 449, 453, 466, 474, 477, 481, 499, 501, 536, 546, 553, 564, 568, 589, 614, 624, 657, 664, 699, 716]}}, "density_of_states": {"bin_width_cm-1": 40, "percent_of_modes": [0, 1, 2, 5, 10, 8, 3, 5, 7, 5, 7, 10, 10, 7, 5, 6, 4, 5, 0]}, "mean_frequency_cm-1": 405, "mean_frequency_by_element_cm-1": {"Mg": 353, "Ga": 244, "Rh": 263, "O": 494}, "debye_temperature_of_the_mean_frequency_K": 778, "widest_gap_cm-1": 0, "zero_point_energy_meV_per_atom": 75.4, "vibrational_free_energy_meV_per_atom": {"50 K": 75, "100 K": 75, "200 K": 69, "298 K": 57, "600 K": -15, "1000 K": -165}, "vibrational_entropy_J_per_K_mol_atoms": {"50 K": 0.5, "100 K": 2.6, "200 K": 8.9, "298 K": 15.1, "600 K": 29.7, "1000 K": 41.7}, "isochoric_heat_capacity_J_per_K_mol_atoms": {"50 K": 1.3, "100 K": 5.4, "200 K": 13.3, "298 K": 18.0, "600 K": 22.8, "1000 K": 24.1}, "isochoric_specific_heat_at_298_K_J_per_g_K": 0.483, "mean_on_site_force_constant_N_per_m": {"Mg": 196, "Ga": 318, "Rh": 529, "O": 249}, "rms_displacement_along_one_axis_at_298_K_Å": {"Mg": 0.068, "Ga": 0.059, "Rh": 0.05, "O": 0.067}, "rms_displacement_along_one_axis_at_0_K_Å": {"Mg": 0.048, "Ga": 0.035, "Rh": 0.028, "O": 0.05}, "rms_displacement_by_axis_at_298_K_Å": {"Mg": {"a": 0.064, "b": 0.068, "c": 0.07}, "Ga": {"a": 0.06, "b": 0.058, "c": 0.06}, "Rh": {"a": 0.051, "b": 0.048, "c": 0.051}, "O": {"a": 0.068, "b": 0.064, "c": 0.068}}}, "structure": {"cell": {"a": 5.859, "b": 5.975, "c": 8.351}, "sites": [["Mg", "4c", 0.25, 0.25, 0.25], ["Ga", "4e", 0, 0.25, 0.637], ["Rh", "4a", 0, 0, 0], ["O", "8h", 0, 0.0114, 0.2457], ["O", "8i", 0.2409, 0.25, 0.0006]], "relaxed_in": "r²SCAN", "starting_structure": "a calculated one from the Alexandria database"}, "ground_state": {"method": "r²SCAN", "program": "dft", "energy_above_hull_meV_per_atom": 0, "magnetic_order": "none"}, "notes_on_the_results": {"notes": ["The zone's boundary is listed only where a wave doubles the cell. The softest mode there has 52% of its kinetic energy on Rh, 22% on O and 20% on Ga. Rh moves furthest.", "The spectrum has no gap wider than 6 cm⁻¹.", "The remaining notes are on the crystal's structure and ground state.", "In our tests on compounds of Rh, Ir, Pd, Pt or Au with oxygen or a halogen, so narrow a gap in r²SCAN was typically 45 to 65% narrower than HSE06's, which may itself be too wide."]}, "run_times": {"this_property": ["r²SCAN single point (14 atoms, 6×6×6 k-mesh): 16 s on 4 vCPUs (AMD EPYC).", "r²SCAN single point, 64 runs: from 9 s (14 atoms, 6×6×6 k-mesh) to 30 s (28 atoms, 108 k-points) on 16 vCPUs (AMD EPYC), summing to 22 min.", "r²SCAN DFPT permittivity and Born charges with their ground state (14 atoms, 144 k-points, further k-points of its own for the field's response): 34 s on 16 vCPUs (AMD EPYC).", "phonopy, phonon spectrum and thermal properties from given force constants (14 atoms): 6 s on 4 vCPUs (AMD EPYC).", "phonopy, phonon density of states from given force constants (14 atoms): 3 s on 4 vCPUs (AMD EPYC).", "phonopy, phonon dispersion from given force constants (14 atoms): 2 s on 4 vCPUs (AMD EPYC).", "Together these used 6.1 vCPU-hours."]}}